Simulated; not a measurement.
{"formula": "KAgUS3", "space_group": "Cmcm", "property": "band gap", "method": {"name": "HSE06, without phonons or spin–orbit coupling", "program": "dft", "known_error": "We have no test on such magnets, and in our tests on four magnetic dioxides of actinides HSE06 missed the measured gap by 0.3 eV on average."}, "notes": ["The least direct gap is taken within one spin.", "Spin–orbit coupling, which is left out, splits a partly filled f shell, and may change this gap markedly.", "Coordinates of k are in the reciprocal axes of the conventional cell.", "The remaining notes are on the crystal's structure and ground state.", "A partly filled 5f shell has several states in r²SCAN, and a calculation can end in one that is up to 0.1 eV per atom above the lowest, with another gap and another ranking of the magnetic orders.", "The ground state's moments on uranium are the spins alone, without the orbital moments that spin–orbit coupling brings. The real moments on uranium, and their order, may be quite different, or they may vanish.", "r²SCAN puts the filled 5f levels of uranium too high and the empty ones too low, so the real gap may be much wider than r²SCAN's.", "r²SCAN+rVV10 can choose the wrong magnetic order, or give one to a crystal that really has none."], "caution": "Some of these results are doubtful; see the notes after them.", "structure": {"cell": {"a": 4.076, "b": 13.784, "c": 10.495}, "sites": [["K", "4c", 0, 0.2591, 0.25], ["Ag", "4c", 0, 0.5466, 0.25], ["U", "4a", 0, 0, 0], ["S", "4c", 0, 0.9364, 0.25], ["S", "8f", 0, 0.3701, 0.5423]], "relaxed_in": "r²SCAN+rVV10", "starting_structure": "a calculated one from the Open Quantum Materials Database"}, "values": {"band_gap_eV": 2.22, "gap_type": "indirect", "valence_top_at": "Γ", "conduction_bottom_at": "zone-boundary point k = (0.5, 0.5, 0)", "least_direct_gap_eV": 2.38, "least_direct_gap_at": "zone-boundary point k = (0.5, 0.5, 0)", "band_gap_with_spin_orbit_eV": null}, "ground_state": {"method": "r²SCAN+rVV10", "program": "dft", "energy_above_hull_meV_per_atom": 0, "band_gap_eV": 0.37, "band_gap_with_spin_orbit_eV": 0.25, "magnetic_order": "ferromagnetic", "kind_of_order_is_decided_in_this_method": false}, "notes_on_the_results": {"notes": ["Both edges belong to the majority spin.", "HSE06's state is the lower of two that were found with the d or f orbitals filled differently, by 6 meV per atom.", "HSE06 with spin–orbit coupling isn't set up here for magnets. The change that the coupling makes in r²SCAN+rVV10 would leave a gap of 2.10 eV, but what it does to this partly filled shell there needn't hold in HSE06.", "The remaining notes are on the crystal's structure and ground state.", "The magnetic order is undecided, since the lowest states are too close to rank with confidence."]}, "run_times": {"this_property": ["HSE06 single point with band energies, 2 runs (12 atoms, 24 k-points, bands at 4 k-points, spin-polarised): 6.4 to 13 min each on 16 vCPUs.", "PBEsol+U single point, 2 runs (12 atoms, 12 k-points, spin-polarised): 18 to 35 s each on 4 vCPUs (Intel Xeon).", "PBEsol+U search for the lowest filling of the orbitals (12 atoms, 12 k-points, spin-polarised, light settings): 3.5 min on 4 vCPUs (Intel Xeon).", "Together these used 5.5 vCPU-hours."]}}